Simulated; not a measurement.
{"formula": "In2SnTeO8", "space_group": "Cmmm", "property": "relaxed structure and formation energy", "method": {"name": "r²SCAN", "program": "dft", "known_error": "On oxides and halides in our tests, it missed measured formation enthalpies by 0.07 eV per atom and volumes by 1% on average. Its competing phases and elements may have used one too. Put on one zero, their energies agreed within 0.13 meV per atom in nine of ten, but about one magnetic run in fifty ended in another state."}, "notes": ["A learned potential took the relaxation's first steps, and DFT finished it. No distortion of lower symmetry was looked for, except any that an order of spins or orbitals brings, so the crystal may be unstable against one.", "The values with spin–orbit coupling rest on a further run, with no atom moved. All the others leave it out.", "The hull is built from a list of measured and predicted phases of these elements, in the same method. Most of those were relaxed by a learned potential and then loosely by DFT, which in a few left the potential's cell as it was.", "A label such as O1 counts that element's sites, in the structure's order.", "Our list of phases has no other structure of this formula, so none was compared.", "The gap of an oxide of Zn, Cd, In or tetravalent Sn in r²SCAN is often half the real one."], "values": {"formation_energy_eV_per_atom": -1.604, "energy_above_hull_meV_per_atom": 49, "cohesive_energy_eV_per_atom": 4.36, "band_gap_eV": 1.36, "gap_is_direct": true, "least_direct_gap_eV": 1.36, "density_g_per_cm3": 6.75, "volume_Å3_per_atom": 12.39, "magnetic_order": "none", "formation_energy_with_spin_orbit_eV_per_atom": -1.595, "band_gap_with_spin_orbit_eV": 1.37, "least_direct_gap_with_spin_orbit_eV": 1.37, "dimensions_of_bonding": 3, "is_polar": false, "nearest_neighbours_Å": {"Te–O": 1.92, "Sn–O": 1.98, "In–O": 2.1}, "neighbours": {"In": "6 O (2 at 2.10, 2 at 2.14 and 2 at 2.21 Å) [InO₆ octahedron, angles 80 to 99°]", "Sn": "6 O (2 at 1.98 and 4 at 2.15 Å) [SnO₆ octahedron, angles 73 to 107°]", "Te": "6 O (2 at 1.92 and 4 at 1.95 Å) [TeO₆ octahedron, angles 81 to 99°]", "O1": "1 Sn at 1.98 Å and 2 In at 2.10 Å", "O2": "1 Te at 1.92 Å and 2 In at 2.14 Å", "O3": "1 Te at 1.95 Å, 1 Sn at 2.15 Å and 1 In at 2.21 Å"}, "shortest_distances_of_other_pairs_Å": {"In–In": 3.21, "In–Sn": 3.69}, "lowest_mixture_of_other_formulas": [{"formula": "In2TeO6", "space_group": "P321", "share_of_atoms": 0.75, "formation_energy_eV_per_atom": -1.581, "structure_is_from": "the Materials Project"}, {"formula": "SnO2", "space_group": "P4_2/mnm", "share_of_atoms": 0.25, "formation_energy_eV_per_atom": -1.869, "structure_is_from": "the Materials Project"}], "energy_above_that_mixture_meV_per_atom": 49}, "structure": {"cell": {"a": 6.654, "b": 6.955, "c": 6.425}, "sites": [["In", "4k", 0, 0, 0.2501], ["Sn", "2b", 0.5, 0, 0], ["Te", "2c", 0.5, 0, 0.5], ["O", "4g", 0.2028, 0, 0], ["O", "4h", 0.2121, 0, 0.5], ["O", "8n", 0, 0.3172, 0.2696]], "relaxed_in": "r²SCAN", "before_relaxation": {"source": "a calculated one from the Alexandria database", "space_group": "Cmmm", "cell": {"a": 6.734, "b": 7.074, "c": 6.509}, "sites": [["In", "4k", 0, 0, 0.2502], ["Sn", "2b", 0.5, 0, 0], ["Te", "2c", 0.5, 0, 0.5], ["O", "4g", 0.2019, 0, 0], ["O", "4h", 0.2109, 0, 0.5], ["O", "8n", 0, 0.3178, 0.2694]]}}, "notes_on_the_results": {"notes": ["Through its 6 O, In shares edges with 2 In, and corners with 4 Sn and 4 Te. Through its 6 O, Sn shares edges with 2 Te, and corners with 8 In. Through its 6 O, Te shares edges with 2 Sn, and corners with 8 In.", "The formation energy is relative to tetragonal In, grey Sn, trigonal Te and O₂ molecules.", "No moments survive from a start with parallel spins.", "The band gap is direct, at Γ."]}, "run_times": {"relaxation_and_ground_state": ["The learned potential PET-MAD, first guess at the structure, which DFT may not use (12 atoms): 15 s on 4 vCPUs (AMD EPYC).", "r²SCAN single point, 3 runs (12 atoms): from 5 s (36 k-points) to 13 s (256 k-points) on 4 vCPUs (AMD EPYC), summing to 28 s.", "r²SCAN relaxation (12 atoms, 72 k-points, 5 steps): 11 s on 4 vCPUs (AMD EPYC).", "r²SCAN single point with band energies, 2 runs (12 atoms, 72 k-points): 7 s (bands at 4 k-points) and 13 s (bands at 100 k-points) on 4 vCPUs (AMD EPYC).", "r²SCAN+SOC single point with band energies (12 atoms, 36 k-points, bands at 10 k-points): 13 s on 4 vCPUs (AMD EPYC).", "Together these used 5.8 vCPU-minutes."]}}